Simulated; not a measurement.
{"formula": "Mg6Ir5Cu", "space_group": "Cmmm", "property": "plasma frequency and Fermi velocity", "method": {"name": "r²SCAN", "program": "The DFT code and BoltzTraP2 26.3.1", "known_error": "In our tests on 28 metals, its plasma frequencies missed the measured ones by 13% in the median and were mostly too high, most of all in the magnets Fe and FeSn, at 1.7 and 2.6 times the measured."}, "notes": ["BoltzTraP2 interpolated the bands from 10208 irreducible k-points. The sums over the Fermi surface are at 300 K, without spin–orbit coupling. The plasma frequency is Drude's, unscreened. All electrons are taken to have one mean free path λ, which isn't calculated. Correlations that make electrons heavier are left out."], "structure": {"cell": {"a": 4.342, "b": 13.032, "c": 6.26}, "sites": [["Mg", "4k", 0, 0, 0.2494], ["Mg", "8n", 0, 0.3318, 0.2477], ["Ir", "2b", 0.5, 0, 0], ["Ir", "4i", 0, 0.164, 0], ["Ir", "4j", 0, 0.1648, 0.5], ["Cu", "2c", 0.5, 0, 0.5]], "relaxed_in": "r²SCAN", "starting_structure": "a calculated one from the Alexandria database"}, "values": {"plasma_frequency_eV": 5.57, "rms_fermi_velocity_1e5_m_per_s": 5.96, "resistivity_times_mean_free_path_1e-16_ohm_m2": 10.8, "lowest_plasma_frequency_eV": 5.04, "highest_plasma_frequency_eV": 6.09, "resistivity_times_mean_free_path_along_best_axis_1e-16_ohm_m2": 9.22, "resistivity_times_mean_free_path_along_worst_axis_1e-16_ohm_m2": 13.7}, "ground_state": {"method": "r²SCAN", "program": "dft", "energy_above_hull_meV_per_atom": 72, "magnetic_order": "none"}, "notes_on_the_results": {"notes": ["The plasma frequency is 6.09 eV along a, 5.53 along b and 5.04 along c, with a root mean square of 5.57. On their own k-mesh, these sums have 0.49 states per eV and atom at the Fermi level.", "The resistivity times λ is 9.22 × 10⁻¹⁶ Ω m² along a, 10.3 along b and 13.7 along c, with a harmonic mean of 10.8."]}, "run_times": {"this_property": ["r²SCAN single point with band energies, 22 runs (12 atoms, 270 k-points): from 6 s (bands at 88 k-points) to 35 s (bands at 1,177 k-points) on 16 vCPUs, summing to 6.0 min.", "BoltzTraP2, band interpolation and Boltzmann transport, 4 runs (12 atoms): from 8 s (8 bands, 88 irreducible k-points) to 26 s (8 bands, 1,296 irreducible k-points) on 4 vCPUs (AMD EPYC), summing to 61 s.", "BoltzTraP2, band interpolation and Boltzmann transport, 2 runs (12 atoms, 9 bands): 82 s (3,531 irreducible k-points) and 7.1 min (10,208 irreducible k-points) on 32 vCPUs (AMD EPYC).", "Together these used 6.2 vCPU-hours."]}}